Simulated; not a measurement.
{"formula": "Ir3ZnGa2", "space_group": "P4/mmm", "property": "orbital make-up of the electronic states", "method": {"name": "r²SCAN, with Löwdin's projections of the states", "program": "our DFT code", "known_error": "In our tests on 61 crystals, our DFT code and VASP agreed within 0.05 eV on a centre and 1 point on a share nine times in ten, but another choice of orbitals often changes a share by 10 to 60% of itself, and typically moves a centre by 0.1 eV, or by 0.3 for an early metal's d and 0.7 for a metal's p."}, "notes": ["Our DFT code projects the states on free atoms' orbitals, made orthogonal by Löwdin's method, and our own script averages over energy, so counts and shares are approximate.", "A shell's centre is the mean energy of the middle 80% of its filled states, over all its element's atoms, and its marks are the means around their 10% and 90% points. Its count includes its share of the bonds, so a formally empty shell has one too.", "In our tests against measurement (in arXiv:1505.05245 and arXiv:2007.11150), r²SCAN put the d states of Zn and Cd 1.6 to 3.2 eV too high.", "Energies are from the Fermi level, and states are counted down to −12 eV, or −17 for Zn 3d, Ga 4s and Ga 4p. A shell may have gaps between its marks, so its centre is a mean and needn't be a level. Weight in a distant band can pull a mark far out, and the centre too.", "Densities of states are of both spins, and are converged to about 5%, except beside narrow peaks and in dips. Those at the Fermi level are averaged over about 0.1 eV, so beside a steep edge they take in its tail.", "The rest of the states lies in shells that aren't named, such as most elements' outer s, or in no orbital, as between the atoms. Most metals' empty p shells aren't projected on, so their neighbours' counts and shares take in part of that weight.", "These states are calculated without spin–orbit coupling, which would split Ir 5d."], "structure": {"cell": {"a": 3.014, "c": 9.039}, "sites": [["Ir", "1a", 0, 0, 0], ["Ir", "2g", 0, 0, 0.3298], ["Zn", "1d", 0.5, 0.5, 0.5], ["Ga", "2h", 0.5, 0.5, 0.1711]], "relaxed_in": "r²SCAN", "starting_structure": "a calculated one from the Alexandria database"}, "values": {"filled_shells": {"Ir 5d": {"electrons_per_atom": 8.2, "centre_eV": -3.08, "lower_mark_eV": -6.1, "upper_mark_eV": -1.2}, "Zn 3d": {"electrons_per_atom": 10.0, "centre_eV": -7.29, "lower_mark_eV": -7.7, "upper_mark_eV": -6.0}, "Ga 4s": {"electrons_per_atom": 1.0, "centre_eV": -8.43, "lower_mark_eV": -11.0, "upper_mark_eV": -5.0}, "Ga 4p": {"electrons_per_atom": 2.2, "centre_eV": -5.18, "lower_mark_eV": -9.3, "upper_mark_eV": -1.8}}, "states_at_the_fermi_level_per_eV_per_atom": 0.17, "mean_states_per_eV_per_atom_in_ranges_from_the_fermi_level": {"−1.5 to 0 eV": 0.57, "−0.3 to 0 eV": 0.18, "0 to 0.3 eV": 0.16, "0 to 1.5 eV": 0.34}, "shares_at_the_fermi_level_percent": {"Ir 5d": 68, "Ga 4p": 14, "Ga 4s": 2, "Zn 3d": 1, "the rest": 15}, "states_at_the_fermi_level_per_eV_per_atom_of_its_element": {"Ir 5d": 0.23, "Zn 3d": 0.013, "Ga 4s": 0.009, "Ga 4p": 0.071}}, "ground_state": {"method": "r²SCAN", "program": "our DFT code", "energy_above_hull_meV_per_atom": 6, "magnetic_order": "none"}, "notes_on_the_results": {"notes": ["Within 1.5 eV of the Fermi level the density of states, per eV and atom and averaged over about 0.1 eV, is highest (1.20) at the lower end of that range. Within 1.5 eV of the Fermi level it is lowest (0.15) at +0.40 eV."]}, "run_times": {"this_property": ["Our DFT code, r²SCAN single point with density of states (6 atoms, 576 k-points, 3,872-point k-mesh for the density of states): 39 s on 4 vCPUs (AMD EPYC)."]}}